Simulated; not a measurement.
{"formula": "Rb2Ni3Se4", "space_group": "Fddd", "property": "electric field gradients and quadrupole couplings", "method": {"name": "r²SCAN", "program": "our DFT code", "known_error": "In our tests on 74 crystals, 83 quadrupole couplings of various elements lay typically 10% from the measured ones, and within 25% four times in five, though small ones can be far off."}, "notes": ["The gradients are for atoms at rest. Vzz is the tensor's principal value of largest size. A coupling is the size of eQVzz/h, for the isotope's tabulated quadrupole moment Q (Stone, IAEA, INDC(NDS)-0833, 2021). A site's number counts its element's sites in the structure's order."], "caution": "Some of these results are doubtful; see the notes after them.", "values": {"sites": {"Rb": {"Vzz_1e21_V_per_m2": -2.6, "asymmetry": 0.82, "Vzz_axis": "towards a neighbouring Se", "isotope": "87Rb", "quadrupole_coupling_size_MHz": 8.39, "highest_NQR_line_MHz": 4.64}, "Ni1": {"Vzz_1e21_V_per_m2": -12.3, "asymmetry": 0.4, "isotope": "61Ni", "quadrupole_coupling_size_MHz": 48.2, "highest_NQR_line_MHz": 24.7}, "Ni2": {"Vzz_1e21_V_per_m2": -11.8, "asymmetry": 0.44, "isotope": "61Ni", "quadrupole_coupling_size_MHz": 46.2, "highest_NQR_line_MHz": 23.8}, "Se": {"Vzz_1e21_V_per_m2": -2.85, "asymmetry": 0.59}}}, "structure": {"origin_choice": 2, "cell": {"a": 6.056, "b": 10.578, "c": 28.05}, "sites": [["Rb", "16g", 0.125, 0.125, 0.5478], ["Ni", "8a", 0.125, 0.125, 0.125], ["Ni", "16g", 0.125, 0.125, 0.3746], ["Se", "32h", 0.1224, 0.2913, 0.0706]], "relaxed_in": "r²SCAN", "starting_structure": "a calculated one from the Materials Project"}, "ground_state": {"method": "r²SCAN", "program": "our DFT code", "energy_above_hull_meV_per_atom": 0, "magnetic_order": "none"}, "notes_on_the_results": {"notes": ["The gradient at Ni1 and Ni2 is less sure than the known error says. In our repeats of gradients over 0.3 × 10²¹ V/m² that passed our other checks, our DFT code's and VASP's sizes differed by over a quarter at 17 of 48 sites of Ni and 12 of 44 of Ir, against 4% of all others.", "Where the asymmetry is near 1, Vzz's sign and axis say little.", "The remaining notes are on the crystal's structure and ground state.", "At its size, the gap in r²SCAN is typically 20 to 40% too narrow, by our tests, and can be under half the real one."]}, "run_times": {"this_property": ["Our DFT code, r²SCAN single point with electric field gradients (18 atoms, 96 k-points): 51 s on 4 vCPUs (AMD EPYC)."]}}